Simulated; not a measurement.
{"material": "amorphous SiO₂/largely crystalline HfO₂ with an oxide layer of 50% Sm and 50% Sr", "family": "dipole layers between amorphous silica and largely crystalline hafnia", "design": {"dopant": "Sm", "codopant": "Sr", "share": 50}, "added_cations_1e14_per_cm2": {"Sm": 3.63, "Sr": 3.63}, "method": "Learned potentials made this structure. NEP89 quenched the two films, and PET-MAD relaxed them, and then, with every mass set to 25 u, melted the middle of the stack at 5000 K, held it at 3200 K for 4.5 ps, cooled it to 1400 K in 9 ps and then to 100 K, and relaxed it. r²SCAN in our DFT code at 500 eV (PAW, Γ point, dipole correction) then relaxed it for up to 12 steps, towards 0.12 eV/Å. Atoms tagged 0 stayed where the potentials put them, and those tagged 2 moved as one body. The undoped stacks' and crystalline oxides' values were calculated beforehand in our DFT code, with the same PAW files. A threshold shift is the vacuum step of a blank, which is the same stack with a layer of HfO₂, less this stack's. The learned potential is poor for open 4f shells, so it melted Y in place of Sm, and only the DFT relaxation tells the two apart. There Sm is trivalent, with its 4f electrons held in the core, so their levels are left out of the gap.", "check_against_measurements": "This method missed its check: for six elements, differences between mean shifts were 0.32 V off, where 0.25 was allowed and predicting no change gives 0.44. That supports a large change's direction, and not its size. The other quantities are unchecked. No measured shift was compared for Sm. Measured with Sr alone, in other stacks: the most negative of five caps of unknown dose (Kirsch et al., Applied Physics Letters, 2008), whose shifts were 0.25 to 0.6 V in size (Sivasubramani et al., VLSI Symposium 2007).", "limits": "There is no silicon channel, gate metal or fixed charge, and the layer was put at the interface by hand. The potentials have no explicit long-range electrostatics. PET-MAD's energies favour large dipoles more than r²SCAN's do, so it probably exaggerates differences between layers. The slab's free faces can set its gap. The melt's height is fixed by an assumed volume for each oxide, which the added thickness mostly repeats.", "note": "This is one small glass. Its step scatters from glass to glass by 0.6 to 1.2 V, depending on the layer, so only the mean of many is a prediction. A state's shares are as our DFT code divides it among the atoms, and another division would give other shares.", "caution": "Some of these results are doubtful; see the notes after them.", "zero_of_the_shifts": "The blank only adds HfO₂ to HfO₂, which should shift nothing, yet its vacuum step lies 0.26 ± 0.05 V from that of the stack with no layer, for an unknown cause. So the zero of these shifts is unsure by about that much, and those from the blank were mostly more negative than the measured ones.", "threshold_shift_of_all_cells_V": {"mean": -0.923, "standard_error": 0.067, "cells": 128, "mean_from_the_stack_with_no_layer": -0.659}, "r2SCAN": {"vacuum_step_hafnia_less_silica_eV": 0.646, "slab_gap_eV": 3.495, "highest_filled_state_shares": {"O": 0.94, "Si": 0.0, "Hf": 0.04, "Sr": 0.0, "Sm": 0.01}, "lowest_empty_state_shares": {"O": 0.69, "Si": 0.27, "Hf": 0.0, "Sr": 0.02, "Sm": 0.02}, "threshold_shift_V": -2.146, "largest_force_left_eV_per_angstrom": 0.064, "dopants": {"Sm": {"effective_coordination_number": 4.82, "oxygen_bond_angstrom": 2.294, "share_of_its_oxygens_on_Si": 0.5, "share_of_its_oxygens_on_Hf": 0.39}, "Sr": {"effective_coordination_number": 5.07, "oxygen_bond_angstrom": 2.524, "share_of_its_oxygens_on_Si": 0.61, "share_of_its_oxygens_on_Hf": 0.39}}, "Si_O_Si_bridges": 42, "oxygens_on_one_Si": 12, "O_O_bonds": 0}, "structure_from_the_learned_potentials": {"cell_angstrom": [10.5, 10.5, 29.0], "elements": "O Si O O O O Si O O O Si O O O Si O O Si O Si O Si O O O Si O Si Si O Si Si O O O O Si O O O O O Si O O O O O Si Si Si Si O O O O O O O O Si O O Si Si Si O O Si O Si O O Hf O Hf Hf Hf Hf O Hf O Hf Hf O O Hf O Hf O Hf O Hf O O Hf O O O Hf O Hf O O O O O O O O O O Hf O O O O O O O O O O O Hf Hf Hf O Hf O O Hf O O O O Hf O Hf O Hf O O O Sr Sm Sm Sm Sr O O O O Sr O Sm Sr O O O O O", "tags": "010100001001101001000101011101000010001111011110110101011011111010010011112211221221121212112222111112212221122121222111122212211112121112222121111111111111111111", "positions_angstrom": [[2.121, 7.28, 5.125], [6.512, 8.677, 9.876], [10.264, 1.556, 7.86], [7.599, 8.637, 13.245], [2.691, 8.242, 7.614], [8.355, 8.876, 6.679], [4.831, 10.38, 6.008], [0.05, 10.174, 5.899], [10.111, 8.591, 12.119], [6.27, 8.581, 8.247], [0.687, 0.964, 6.636], [1.274, 9.28, 15.176], [1.317, 2.253, 9.806], [10.127, 7.461, 5.496], [7.669, 7.055, 13.842], [0.096, 8.623, 7.912], [5.405, 4.219, 6.275], [5.102, 5.966, 10.053], [1.073, 3.748, 7.465], [0.381, 2.865, 8.619], [3.674, 9.359, 5.43], [9.108, 2.953, 10.878], [3.021, 3.514, 5.602], [8.062, 8.696, 10.47], [0.8, 4.905, 5.141], [2.671, 1.024, 12.732], [5.827, 3.672, 13.399], [4.891, 0.769, 10.929], [0.868, 6.426, 5.708], [5.714, 2.149, 11.051], [1.425, 3.586, 5.889], [3.498, 0.993, 8.231], [4.831, 1.484, 5.534], [4.603, 10.494, 7.601], [5.777, 9.985, 10.484], [6.742, 6.724, 6.517], [9.913, 8.779, 6.449], [4.023, 2.496, 7.833], [3.641, 0.834, 9.832], [1.264, 7.257, 9.778], [0.736, 7.299, 19.69], [7.791, 3.688, 11.475], [6.857, 8.356, 6.761], [3.598, 6.483, 10.341], [1.848, 4.617, 10.454], [9.644, 3.587, 9.404], [5.409, 4.765, 11.07], [1.055, 6.288, 7.327], [2.071, 6.19, 10.764], [6.194, 3.53, 11.838], [1.317, 7.613, 8.217], [10.067, 2.077, 16.475], [0.813, 2.128, 5.486], [8.886, 6.88, 14.879], [2.126, 0.716, 7.379], [2.454, 2.52, 12.12], [1.733, 10.37, 12.143], [6.137, 9.443, 5.765], [9.022, 1.391, 10.818], [6.3, 6.565, 14.473], [2.092, 0.113, 15.603], [10.439, 3.42, 11.852], [4.207, 0.557, 12.398], [5.452, 5.758, 6.888], [8.587, 8.164, 11.97], [3.242, 7.932, 6.097], [4.287, 6.706, 6.281], [5.972, 7.268, 10.439], [4.372, 2.923, 6.29], [5.309, 5.519, 8.495], [1.404, 3.229, 11.144], [5.948, 1.625, 17.808], [4.253, 4.509, 19.978], [7.79, 5.841, 18.711], [2.556, 3.367, 21.854], [4.306, 4.781, 22.34], [4.347, 5.677, 18.278], [9.642, 3.256, 19.75], [4.306, 10.028, 22.354], [6.06, 5.893, 22.06], [5.988, 8.345, 19.726], [9.555, 3.364, 21.858], [0.806, 4.779, 22.34], [2.596, 8.233, 19.753], [0.849, 0.906, 16.406], [2.556, 0.641, 22.058], [9.485, 8.512, 19.74], [4.305, 8.655, 23.825], [0.921, 0.573, 18.746], [7.802, 3.406, 23.813], [4.223, 0.48, 18.467], [4.355, 7.187, 19.987], [9.557, 2.113, 23.442], [2.555, 8.615, 21.87], [4.303, 3.409, 23.811], [0.807, 10.027, 22.354], [3.65, 7.707, 14.109], [6.356, 4.352, 18.182], [2.429, 4.525, 14.369], [0.79, 5.909, 18.169], [1.663, 6.472, 12.267], [7.808, 4.779, 22.343], [0.806, 6.213, 23.871], [7.732, 9.758, 19.93], [4.307, 0.97, 23.87], [6.053, 3.369, 21.856], [6.054, 8.616, 21.87], [0.848, 4.52, 20.196], [7.83, 4.46, 20.264], [0.807, 0.969, 23.872], [0.809, 3.408, 23.811], [6.058, 6.894, 18.09], [2.556, 7.36, 23.449], [4.326, 9.756, 20.203], [7.812, 6.213, 23.874], [9.556, 0.636, 22.062], [6.058, 0.642, 22.06], [2.746, 6.908, 18.136], [7.743, 7.217, 20.154], [0.88, 1.958, 20.202], [0.707, 9.742, 20.293], [9.558, 5.891, 22.056], [9.554, 8.613, 21.869], [4.306, 6.214, 23.869], [6.206, 2.962, 19.635], [7.805, 10.027, 22.355], [6.057, 2.117, 23.441], [7.782, 9.469, 16.418], [2.548, 3.188, 19.738], [9.731, 9.946, 18.189], [2.468, 9.741, 18.437], [2.557, 2.118, 23.439], [8.518, 1.66, 16.332], [2.555, 5.893, 22.055], [9.198, 7.28, 18.087], [10.279, 2.236, 18.075], [7.626, 0.241, 17.917], [7.807, 0.968, 23.875], [9.558, 7.359, 23.449], [0.806, 8.654, 23.825], [6.058, 7.362, 23.451], [4.409, 1.963, 19.895], [7.802, 8.653, 23.827], [9.495, 4.725, 18.299], [6.524, 3.296, 15.937], [1.821, 8.422, 13.226], [2.464, 3.388, 16.072], [4.253, 5.625, 14.157], [5.456, 8.773, 15.628], [5.778, 9.614, 18.1], [4.388, 4.772, 16.328], [2.597, 1.822, 18.168], [0.162, 3.294, 15.637], [0.13, 5.191, 14.089], [0.601, 6.495, 16.342], [9.74, 8.357, 16.242], [10.46, 10.212, 10.342], [3.561, 0.065, 16.289], [7.969, 1.981, 19.46], [2.277, 4.405, 18.045], [2.405, 1.177, 14.346], [8.304, 6.555, 12.358]]}, "structure_after_r2SCAN": {"cell_angstrom": [10.5, 10.5, 29.0], "elements": "O Si O O O O Si O O O Si O O O Si O O Si O Si O Si O O O Si O Si Si O Si Si O O O O Si O O O O O Si O O O O O Si Si Si Si O O O O O O O O Si O O Si Si Si O O Si O Si O O Hf O Hf Hf Hf Hf O Hf O Hf Hf O O Hf O Hf O Hf O Hf O O Hf O O O Hf O Hf O O O O O O O O O O Hf O O O O O O O O O O O Hf Hf Hf O Hf O O Hf O O O O Hf O Hf O Hf O O O Sr Sm Sm Sm Sr O O O O Sr O Sm Sr O O O O O", "tags": "010100001001101001000101011101000010001111011110110101011011111010010011112211221221121212112222111112212221122121222111122212211112121112222121111111111111111111", "positions_angstrom": [[2.121, 7.28, 5.125], [6.551, 8.663, 9.856], [10.264, 1.556, 7.86], [7.65, 8.582, 13.037], [2.691, 8.242, 7.614], [8.355, 8.876, 6.679], [4.831, 10.38, 6.008], [0.05, 10.174, 5.899], [10.183, 8.627, 11.957], [6.27, 8.581, 8.247], [0.687, 0.964, 6.636], [1.416, 9.253, 14.982], [1.331, 2.238, 9.771], [10.127, 7.461, 5.496], [7.733, 6.994, 13.615], [0.096, 8.623, 7.912], [5.405, 4.219, 6.275], [5.133, 5.967, 10.05], [1.073, 3.748, 7.465], [0.381, 2.865, 8.619], [3.674, 9.359, 5.43], [9.143, 2.973, 10.852], [3.021, 3.514, 5.602], [8.127, 8.687, 10.32], [0.8, 4.905, 5.141], [2.724, 1.088, 12.584], [5.844, 3.525, 13.292], [4.948, 0.761, 10.876], [0.868, 6.426, 5.708], [5.783, 2.137, 10.897], [1.425, 3.586, 5.889], [3.498, 0.993, 8.231], [4.831, 1.484, 5.534], [4.603, 10.494, 7.601], [5.819, 9.962, 10.466], [6.742, 6.724, 6.517], [9.913, 8.779, 6.449], [4.023, 2.496, 7.833], [3.671, 0.811, 9.814], [1.302, 7.266, 9.768], [0.73, 7.295, 19.427], [7.827, 3.715, 11.427], [6.857, 8.356, 6.761], [3.63, 6.48, 10.34], [1.859, 4.612, 10.311], [9.656, 3.613, 9.376], [5.428, 4.755, 11.058], [1.055, 6.288, 7.327], [2.093, 6.157, 10.706], [6.237, 3.479, 11.75], [1.317, 7.613, 8.217], [10.044, 2.044, 16.231], [0.813, 2.128, 5.486], [8.921, 6.85, 14.672], [2.126, 0.716, 7.379], [2.602, 2.593, 11.977], [1.785, 10.496, 11.9], [6.137, 9.443, 5.765], [9.013, 1.418, 10.772], [6.387, 6.436, 14.21], [2.128, 0.123, 15.433], [10.498, 3.41, 11.793], [4.268, 0.583, 12.343], [5.452, 5.758, 6.888], [8.682, 8.147, 11.806], [3.242, 7.932, 6.097], [4.287, 6.706, 6.281], [6.016, 7.257, 10.432], [4.372, 2.923, 6.29], [5.309, 5.519, 8.495], [1.46, 3.249, 11.082], [5.927, 1.633, 17.566], [4.258, 4.485, 19.738], [7.775, 5.838, 18.434], [2.538, 3.343, 21.583], [4.289, 4.757, 22.069], [4.325, 5.665, 18.046], [9.613, 3.252, 19.479], [4.288, 10.004, 22.082], [6.043, 5.869, 21.789], [5.974, 8.325, 19.474], [9.537, 3.339, 21.587], [0.788, 4.754, 22.069], [2.589, 8.23, 19.483], [0.806, 0.84, 16.172], [2.538, 0.617, 21.786], [9.471, 8.493, 19.487], [4.287, 8.63, 23.554], [0.897, 0.567, 18.52], [7.784, 3.382, 23.542], [4.211, 0.48, 18.226], [4.354, 7.153, 19.712], [9.539, 2.088, 23.171], [2.538, 8.591, 21.599], [4.285, 3.385, 23.54], [0.789, 10.003, 22.082], [3.815, 7.711, 13.884], [6.312, 4.364, 17.928], [2.4, 4.425, 14.061], [0.792, 5.887, 17.942], [1.688, 6.396, 12.205], [7.79, 4.755, 22.072], [0.788, 6.189, 23.6], [7.712, 9.74, 19.682], [4.289, 0.946, 23.599], [6.036, 3.345, 21.585], [6.036, 8.592, 21.599], [0.823, 4.514, 19.91], [7.809, 4.449, 19.983], [0.789, 0.945, 23.601], [0.791, 3.383, 23.54], [6.041, 6.913, 17.783], [2.539, 7.336, 23.178], [4.287, 9.723, 19.932], [7.794, 6.189, 23.603], [9.538, 0.612, 21.791], [6.04, 0.617, 21.789], [2.741, 6.918, 17.873], [7.722, 7.198, 19.879], [0.846, 1.95, 19.964], [0.701, 9.716, 20.028], [9.54, 5.867, 21.785], [9.537, 8.588, 21.598], [4.288, 6.19, 23.598], [6.18, 2.965, 19.382], [7.787, 10.002, 22.084], [6.039, 2.093, 23.17], [7.756, 9.463, 16.181], [2.528, 3.173, 19.499], [9.694, 9.962, 17.966], [2.435, 9.731, 18.151], [2.539, 2.093, 23.168], [8.503, 1.617, 16.108], [2.537, 5.869, 21.784], [9.208, 7.268, 17.839], [10.29, 2.248, 17.814], [7.603, 0.233, 17.691], [7.789, 0.944, 23.604], [9.54, 7.335, 23.178], [0.789, 8.63, 23.554], [6.04, 7.338, 23.18], [4.395, 1.95, 19.648], [7.784, 8.629, 23.556], [9.469, 4.717, 18.017], [6.521, 3.251, 15.732], [1.999, 8.467, 13.0], [2.496, 3.311, 15.85], [4.268, 5.538, 13.834], [5.528, 8.564, 15.58], [5.767, 9.62, 17.871], [4.381, 4.774, 16.055], [2.562, 1.802, 17.952], [0.13, 3.232, 15.361], [0.139, 5.2, 13.961], [0.647, 6.443, 16.097], [9.803, 8.42, 15.995], [10.484, 10.292, 10.259], [3.605, 0.151, 16.081], [7.953, 1.978, 19.176], [2.325, 4.418, 17.832], [2.385, 1.198, 14.17], [8.436, 6.531, 12.138]]}, "notes_on_the_results": {"known_limit": "Where our DFT code holds a lanthanide's 4f shell in the core, it uses pslibrary's PAW files with an added f projector. That projector was set by agreement with VASP, so a repeat in VASP isn't wholly independent. "}, "run_times": ["melt and quench of 2 cells with the learned potential PET-MAD, 64 runs (162 atoms): 2,085 to 5,682 s each on 4 vCPUs (AMD EPYC, Intel Xeon).", "r²SCAN relaxation in our DFT code, 128 runs (162 atoms): 158 to 825 s each on 16 vCPUs (AMD EPYC, Intel Xeon).", "HSE06 single point in our DFT code, 4 runs (162 atoms): 717 to 1,024 s each on 16 vCPUs (Intel Xeon)."]}